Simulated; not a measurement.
{"formula": "Cu2InAlSe4", "space_group": "I-4", "property": "point defect", "of": {"defect": "In on Al's site"}, "method": {"name": "HSE06 supercell at one k-point, with the atoms held where r²SCAN left them after a search in PBEsol, and corrected for its size", "program": "VASP 6.6.1, with our DFT code for the band gap and the permittivities, and pydefect 0.10.1 for the correction"}, "notes": ["Charges from +2 to −2 were calculated, in a supercell of 48 atoms whose images lie 10.7 Å apart. There, at one mean-value k-point, away from Γ, VASP relaxed 13 defect structures with PBEsol, and then, with r²SCAN, the best at each charge that the defect held. A relaxation stops, often at its first step in the second functional, once it is predicted to gain under 4 meV more in the first or 8 meV in the second, and that gain is counted. One that runs out of steps may have up to 50 meV left. The size correction (after Kumagai and Oba) uses a static permittivity of 10.8 to 11.3 by axis.", "VASP then ran HSE06 on one of the defect's structures and on the perfect cell, with the atoms held. Those are the states that were stable in r²SCAN or might become so, and the hybrid hasn't tested any other charge. The valence-band top is the perfect cell's highest level, moved by r²SCAN's step from its k-point to the true top, and the gap of 1.5 eV is HSE06's by our DFT code.", "An electron that might trap itself beside it wasn't sought. Only the nearest neighbours are listed, so longer bonds may be left out.", "The remaining notes are on the crystal's structure and ground state.", "r²SCAN puts Cu's and Ag's filled d levels too high, so such a compound's gap is typically 0.6 to 1.1 eV too narrow, and can close."], "values": {"host_band_gap_eV": 1.47, "stable_charges": [0], "transition_levels": []}, "structure": {"cell": {"a": 5.697, "c": 11.364}, "sites": [["Cu", "2a", 0, 0, 0], ["Cu", "2c", 0, 0.5, 0.25], ["In", "2b", 0, 0, 0.5], ["Al", "2d", 0, 0.5, 0.75], ["Se", "8g", 0.2337, 0.2368, 0.8681]], "relaxed_in": "r²SCAN", "starting_structure": "a calculated one from the Materials Project"}, "ground_state": {"method": "r²SCAN", "program": "our DFT code", "energy_above_hull_meV_per_atom": 4, "magnetic_order": "none"}, "notes_on_the_results": {"notes": ["The defect is neutral at every Fermi level, with no level found in the gap. No positive state was found to be stable in the gap. No negative state was found to be stable in the gap.", "Counting from the valence-band top, the study from r²SCAN's energies, in the same gap, has no level in the gap.", "At a charge of 0, it has 4 Se at 2.60 Å, where Al had 4 Se at 2.41 Å."], "on_the_method": {"known_error": "This sort of defect wasn't checked systematically, but donors' levels deeper than 0.1 eV were 0.3 eV from measured ones on average, and anion vacancies' 0.5 eV."}}, "run_times": {"this_property": ["Our DFT code, r²SCAN single point (8 atoms, 4×4×4 k-mesh): 9 s on 4 vCPUs (Intel Xeon Platinum 8488C).", "Our DFT code, HSE06 single point (8 atoms, 75 k-points): 30 s on 16 vCPUs (Intel Xeon).", "Our DFT code, r²SCAN single point with band energies (8 atoms, 5×5×5 k-mesh, bands at 4 k-points): 11 s on 4 vCPUs (Intel Xeon 6975P-C).", "Our DFT code, r²SCAN DFPT Γ-point phonons, permittivity and Born charges with their ground state (8 atoms, 200 k-points, further k-points of its own for the field's response): 2.2 min on 16 vCPUs (AMD EPYC).", "pydefect, finite-size charge corrections, 12 runs: 2 to 3 s each on 4 vCPUs (AMD EPYC), summing to 30 s.", "Its runs, timed or not, include those on the perfect crystal, and the semilocal search for the defect's structures."]}}